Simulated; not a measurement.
{"formula": "Ca3SiO5", "space_group": "R3m", "property": "point defect", "of": {"defect": "interstitial H"}, "method": {"name": "r²SCAN supercell at one k-point, searched from several starting structures in PBEsol, corrected for its size, and set against HSE06's band edges", "program": "VASP 6.6.1, with our DFT code for the band edges and the permittivity, and pydefect 0.10.1 for the correction", "known_error": "Hydrogen's levels were 0.07 eV from measured ones on average in eight semiconductors, though in wide gaps it came out deep where a shallow state is also seen; formation energies were 0.5 eV off for Schottky and Frenkel pairs, nearly all in halides, and a like calculation of neutral oxygen vacancies was 0.8 eV off."}, "notes": ["Charges from +1 to −1 were calculated, in a supercell of 108 atoms whose images lie 11.7 Å apart. There, at one mean-value k-point, away from Γ, VASP relaxed eleven defect structures with PBEsol, and then, with r²SCAN, the best at each charge that the defect held. A relaxation stops, often at its first step in the second functional, once it is predicted to gain under 4 meV more in the first or 8 meV in the second, and that gain is counted. One that runs out of steps may have up to 50 meV left. The size correction (after Kumagai and Oba) uses a static permittivity of 8.9 to 10.8 by axis.", "Only its likeliest places were calculated, so a lower one may have been missed. Only the nearest neighbours are listed, so longer bonds may be left out. HSE06 often makes so wide a gap too narrow, by a few tenths of an eV or, in the widest, by over 2 eV, so levels may lie further from one edge or both than is given, and one just inside the true gap may be missed. The edges' error also passes into the formation energies of charged states, and of those with a shallow or localised carrier.", "The remaining notes are on the crystal's structure and ground state.", "The gap in r²SCAN is typically 20 to 30% too narrow, by our tests."], "caution": "Some of these results are doubtful; see the notes after them.", "values": {"host_band_gap_eV": 4.82, "stable_charges": [1, -1], "transition_levels": [{"charges": "+1/-1", "above_valence_band_eV": 3.09, "below_conduction_band_eV": 1.73}], "formation_energy_with_fermi_level_at_valence_band_top_eV": {"+1": -1.37, "-1": 4.8}, "formation_energy_with_fermi_level_in_mid_gap_eV": 1.04, "growth_for_these_energies": {"favours_the_defect": "most", "chemical_potentials_from_elements_at_0_K_eV": {"H": -0.71}, "in_equilibrium_with": ["H₂ gas at 1000 K and 1 bar"]}}, "structure": {"cell": {"a": 7.118, "c": 25.142}, "sites": [["Ca", "9b", 0.1505, 0.8495, 0], ["Ca", "9b", 0.1663, 0.8337, 0.7769], ["Ca", "9b", 0.1828, 0.8172, 0.5547], ["Si", "3a", 0, 0, 0.2239], ["Si", "3a", 0, 0, 0.4379], ["Si", "3a", 0, 0, 0.6587], ["O", "3a", 0, 0, 0.059], ["O", "3a", 0, 0, 0.1595], ["O", "3a", 0, 0, 0.3721], ["O", "3a", 0, 0, 0.5928], ["O", "3a", 0, 0, 0.8294], ["O", "3a", 0, 0, 0.945], ["O", "9b", 0.1239, 0.8761, 0.6815], ["O", "9b", 0.125, 0.875, 0.4599], ["O", "9b", 0.208, 0.792, 0.9109]], "relaxed_in": "r²SCAN", "starting_structure": "a calculated one from the Materials Project"}, "ground_state": {"method": "r²SCAN", "program": "our DFT code", "energy_above_hull_meV_per_atom": 52, "magnetic_order": "none"}, "notes_on_the_results": {"notes": ["The perfect crystal gains by a distortion that a defect or a carrier set off in another calculation, so it is probably unstable at 0 K, and these numbers are for the undistorted form.", "Aligned by the mean electrostatic potential, HSE06's valence-band top lies 0.74 eV below r²SCAN's, and its conduction-band bottom 0.28 eV above r²SCAN's, whose gap is 3.80 eV with the supercell's settings. Unless it is said below, a deep level stays put while those edges move, so its depth changes by that edge's shift.", "The level (+1/−1) takes more than one electron at once (negative U), and there the charge 0 lies 1.36 eV higher.", "At a charge of +1, it has 1 O at 1.00 Å. At a charge of −1, it has 4 Ca at 2.29 to 2.48 Å, 1 Si at 2.46 Å and 5 O at 2.46 to 2.58 Å.", "With the Fermi level at the valence-band top, the formation energy is 3.07 eV at a charge of 0. By these runs that charge is never stable.", "H₂ is taken as no richer than at 1000 K and 1 bar, and all else is at 0 K. Steam and hydrogen's other gaseous compounds are counted only as solids at 0 K, so in a crystal that hydrogen reduces easily the true formation energy is higher. With the Fermi level less than 1.37 eV above the valence-band top, or less than 0.02 eV below the conduction-band bottom, its energy is below zero, so it would form until it had pushed the Fermi level back.", "The remaining notes are on the crystal's structure and ground state.", "Another structure of this formula, one from the Materials Project in space group P-1, lies 36 meV per atom below the crystal."]}, "run_times": {"this_property": ["Our DFT code, r²SCAN single point (27 atoms, 25 k-points): 12 s on 4 vCPUs (AMD EPYC).", "Our DFT code, HSE06 single point (27 atoms, 16 k-points): 40 s on 16 vCPUs (AMD EPYC).", "Our DFT code, r²SCAN single point with band energies (27 atoms, 4×4×4 k-mesh, bands at 4 k-points): 22 s on 4 vCPUs (AMD EPYC).", "Our DFT code, r²SCAN DFPT Γ-point phonons, permittivity and Born charges with their ground state (27 atoms, 25 k-points, further k-points of its own for the field's response): 68 s on 16 vCPUs (AMD EPYC).", "pydefect, finite-size charge corrections, 15 runs: 2 to 5 s each on 4 vCPUs (AMD EPYC), summing to 44 s.", "Its runs, timed or not, include those on the perfect crystal, and any on an element, but not those behind its hull of competing phases."]}}